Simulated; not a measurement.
{"formula": "BeCdGe2P4", "space_group": "I-4", "property": "point defect", "of": {"defect": "Ge vacancy", "site": ["Ge", "2b", 0, 0, 0.5]}, "method": {"name": "r²SCAN supercell at one k-point, searched from several starting structures in PBEsol, corrected for its size, and set against HSE06's band edges", "program": "VASP 6.6.1, with our DFT code for the band edges and the permittivity, and pydefect 0.10.1 for the correction"}, "notes": ["The remaining notes are on the crystal's structure and ground state.", "The gap in r²SCAN is typically 20 to 30% too narrow, by our tests."], "caution": "Some of these results are doubtful; see the notes after them.", "values": {"host_band_gap_eV": 1.72, "stable_charges": [2, 0, -2], "further_charges_may_be_stable": true, "transition_levels": [{"charges": "+2/0", "above_valence_band_eV": 0.06, "below_conduction_band_eV": 1.66}, {"charges": "0/-2", "above_valence_band_eV": 1.71, "below_conduction_band_eV": 0.01}], "formation_energy_with_fermi_level_at_valence_band_top_eV": {"+2": 1.38, "0": 1.5, "-2": 4.92, "-3": 6.95, "-4": 8.67}, "formation_energy_with_fermi_level_in_mid_gap_eV": 1.5, "growth_for_these_energies": {"favours_the_defect": "most", "chemical_potentials_from_elements_at_0_K_eV": {"Ge": -0.07}, "in_equilibrium_with": ["the phases into which the crystal would decompose, in its place", "solid CdGeP₂ from the Materials Project", "solid CdP₂ from the Materials Project"]}, "opposite_growth": {"chemical_potentials_from_elements_at_0_K_eV": {"Ge": 0.0}, "in_equilibrium_with": ["the phases into which the crystal would decompose, in its place", "elemental Ge"], "adds_to_formation_energy_eV": 0.07}}, "structure": {"cell": {"a": 5.444, "c": 10.735}, "sites": [["Be", "2a", 0, 0, 0], ["Cd", "2c", 0, 0.5, 0.25], ["Ge", "2b", 0, 0, 0.5], ["Ge", "2d", 0, 0.5, 0.75], ["P", "8g", 0.2247, 0.2538, 0.8854]], "relaxed_in": "r²SCAN", "starting_structure": "a calculated one from the Open Quantum Materials Database"}, "ground_state": {"method": "r²SCAN", "program": "our DFT code", "energy_above_hull_meV_per_atom": 44, "magnetic_order": "none"}, "notes_on_the_results": {"notes": ["Charges from +2 to −4 were calculated, in a supercell of 48 atoms whose images lie 10.1 Å apart. There, at one mean-value k-point, away from Γ, VASP relaxed 35 defect structures with PBEsol, and then, with r²SCAN, the best at each charge that the defect held. A relaxation stops, often at its first step in the second functional, once it is predicted to gain under 4 meV more in the first or 8 meV in the second, and that gain is counted. One that runs out of steps may have up to 50 meV left. The size correction (after Kumagai and Oba) uses a static permittivity of 12.0 to 12.4 by axis. Of two sites it is on the one that is lowest at a charge of −4, by 0.45 eV in PBEsol. Its other charges were started only there, and on another site its levels may differ.", "Aligned by the mean electrostatic potential, HSE06's valence-band top lies 0.28 eV below r²SCAN's, and its conduction-band bottom 0.18 eV above r²SCAN's, whose gap is 1.26 eV with the supercell's settings. Unless it is said below, a deep level stays put while those edges move, so its depth changes by that edge's shift.", "The level (+2/0) takes more than one electron at once, and there the charge +1 lies at most 0.06 eV higher (which is what a free hole adds to the charge of 0), so the size of any negative U isn't known. The level (0/−2) is where those two charges cross, but the charge −1 may be stable between them, since not every starting structure settled in the search for a distortion that traps its hole. The charge of 0 may not be stable at all, since the state at a charge of −1 may lie lower.", "At a charge of −2, one P atom nearby moves 2.4 Å, into the empty site, and then has 3 P at 2.22 to 2.28 Å. At a charge of 0, one P atom nearby moves 2.4 Å, into the empty site, and then has 3 P at 2.23 to 2.29 Å. At a charge of +2, one P atom nearby moves 2.3 Å, into the empty site, and then has 3 P at 2.22 to 2.29 Å.", "At a charge of −4 it or the atoms near it can rearrange, but the best such structure that was found misses being stable by 0.31 eV where it comes nearest: its 4 nearest P (at first 2.36 Å away) move about 0.1 Å inwards.", "These energies put the crystal 44 meV per atom above its competing phases of other formulas, so it is taken as level with them, which narrows the chemical potentials' range or fixes them.", "At a charge of −2 or above, the vacancy's holes can bond the anions around it in many ways. So further starting structures brought those anions together, or moved one towards the empty site. The most promising new structures, if any, were also relaxed in r²SCAN, and count where it finds them clearly lower. A still lower one isn't ruled out. That near the valence-band top, and at so high a charge, (+2/0) may not lie in the gap at all, given the error of the correction for the cell's size. Not every starting structure settled in the search for a distortion that traps a hole at a charge of −2, so a lower state at a charge of −1 may have been missed.", "These further numbers aren't settled. By r²SCAN's own states, at +2, 0, −1, −2, −3 and −4, (−1/−2) lies 0.07 eV inside the valence band. A carrier in a wide orbital is counted from its band edge there, and moves with it from r²SCAN to HSE06. The energy of so spread a hole depends on the cell. At its one k-point, the perfect crystal's highest filled level lies 0.15 eV below the valence-band top.", "With the Fermi level at the conduction-band bottom, Be on Ge's site and a distant vacancy of Be together cost 2.2 eV less, so there this vacancy may turn into such a pair.", "At a charge of −3, where it isn't stable, the last carriers may be the band's own, which only so small a cell holds near the defect. The size correction reaches 3.3 eV, so the energy at a charge of −3 and −4 is less sure. The level (+2/0) lies inside r²SCAN's own valence band, and would leave the gap if it moved with that edge to HSE06's. The level (0/−2) lies inside r²SCAN's own conduction band, and would leave the gap if it moved with that edge to HSE06's. The level (0/−2) lies so near the conduction-band bottom that the charge −2 may not be stable. At a charge of −2, 0 and +2 it has in effect become P on Ge's site beside a vacancy of P. No barrier to that change was calculated, so a plain vacancy may persist, with other levels. Only the nearest neighbours are listed, so longer bonds may be left out."], "on_the_method": {"known_error": "This sort of defect wasn't checked systematically, but donors' levels deeper than 0.1 eV were 0.4 eV from measured ones on average, and anion vacancies' 0.6 eV; formation energies were 0.5 eV off for Schottky and Frenkel pairs, nearly all in halides, and a like calculation of neutral oxygen vacancies was 0.8 eV off."}}, "run_times": {"this_property": ["Our DFT code, r²SCAN single point (8 atoms, 75 k-points): 9 s on 4 vCPUs (Intel Xeon Platinum 8259CL).", "Our DFT code, HSE06 single point with band energies (8 atoms, 5×5×5 k-mesh, bands at 4 k-points): 77 s on 16 vCPUs (Intel Xeon).", "Our DFT code, r²SCAN single point with band energies (8 atoms, 128 k-points, bands at 4 k-points): 9 s on 4 vCPUs (Intel Xeon).", "Our DFT code, r²SCAN DFPT Γ-point phonons, permittivity and Born charges with their ground state (8 atoms, 5×5×5 k-mesh, further k-points of its own for the field's response): 23 s on 16 vCPUs (AMD EPYC).", "pydefect, finite-size charge corrections, 35 runs: 2 to 3 s each on 4 vCPUs (AMD EPYC), summing to 83 s.", "Its runs, timed or not, include those on the perfect crystal, and any on an element, but not those behind its hull of competing phases."]}}